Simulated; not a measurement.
{"formula": "LiTl3Br4", "space_group": "Pmn2_1", "property": "relaxed structure and formation energy", "method": {"name": "r²SCAN+rVV10", "program": "our DFT code"}, "notes": ["A learned potential took the relaxation's first steps, and DFT finished it. No distortion of lower symmetry was looked for, except any that an order of spins or orbitals brings, so the crystal may be unstable against one.", "The values with spin–orbit coupling rest on a further run, with no atom moved. All the others leave it out. In our tests on six compounds, our DFT code and VASP differed by 0.01 eV per atom on average in the coupling's effect on the formation energy.", "The hull is built from a list of measured and predicted phases of these elements, in the same method. Most of those were relaxed by a learned potential and then loosely by DFT, which in a few left the potential's cell as it was.", "Without spin–orbit coupling, which lowers free atoms of Tl, Pb, Bi and Po, the cohesive energy is too high.", "A label such as Tl1 counts that element's sites, in the structure's order.", "The formation energy is relative to bcc Li, hcp Tl and solid Br₂.", "Our list of phases has no other structure of this formula, so none was compared.", "Without spin–orbit coupling, the gap in r²SCAN+rVV10 of a halide of Tl or Pb is typically about 10% too narrow.", "With spin–orbit coupling a gap in r²SCAN+rVV10 is usually too narrow, so it needn't be nearer the real one than the gap without."], "structure": {"cell": {"a": 9.061, "b": 9.72, "c": 6.432}, "sites": [["Li", "2a", 0, 0.2157, 0], ["Tl", "2a", 0, 0.9115, 0.4376], ["Tl", "4b", 0.1891, 0.6536, 0.9255], ["Br", "2a", 0, 0.2428, 0.4025], ["Br", "2a", 0, 0.9602, 0.9384], ["Br", "4b", 0.248, 0.3287, 0.9192]], "relaxed_in": "r²SCAN+rVV10", "before_relaxation": {"source": "a calculated one from the Alexandria database", "space_group": "Pmn2_1", "cell": {"a": 9.512, "b": 9.849, "c": 6.594}, "sites": [["Li", "2a", 0, 0.2022, 0], ["Tl", "2a", 0, 0.8985, 0.4357], ["Tl", "4b", 0.2029, 0.6567, 0.9311], ["Br", "2a", 0, 0.226, 0.3954], ["Br", "2a", 0, 0.9447, 0.9354], ["Br", "4b", 0.2369, 0.3219, 0.9225]]}}, "values": {"formation_energy_eV_per_atom": -1.055, "energy_above_hull_meV_per_atom": 95, "cohesive_energy_eV_per_atom": 2.88, "band_gap_eV": 2.93, "gap_is_direct": false, "least_direct_gap_eV": 3.02, "density_g_per_cm3": 5.51, "volume_Å3_per_atom": 35.4, "magnetic_order": "none", "formation_energy_with_spin_orbit_eV_per_atom": -0.994, "band_gap_with_spin_orbit_eV": 2.63, "least_direct_gap_with_spin_orbit_eV": 2.7, "dimensions_of_bonding": 3, "is_polar": true, "nearest_neighbours_Å": {"Li–Br": 2.51, "Tl–Br": 3.0}, "neighbours": {"Li": "4 Br (1 at 2.51, 2 at 2.56 and 1 at 2.60 Å) [LiBr₄, with angles of 99, 105, 113 and 123°]", "Tl1": "5 Br at 3.23 to 3.27 Å", "Tl2": "5 Br at 3.00 to 3.44 Å and 1 Tl at 3.43 Å", "Br1": "1 Li at 2.60 Å and 3 Tl (2 at 3.00 and 1 at 3.23 Å)", "Br2": "1 Li at 2.51 Å and 4 Tl (1 at 3.25, 1 at 3.26 and 2 at 3.44 Å)", "Br3": "1 Li at 2.56 Å and 4 Tl at 3.20 to 3.31 Å"}, "lowest_mixture_of_other_formulas": [{"formula": "TlBr", "space_group": "Pm-3m", "share_of_atoms": 0.75, "formation_energy_eV_per_atom": -0.954, "structure_is_from": "the Materials Project"}, {"formula": "LiBr", "space_group": "Fm-3m", "share_of_atoms": 0.25, "formation_energy_eV_per_atom": -1.736, "structure_is_from": "the Materials Project"}], "energy_above_that_mixture_meV_per_atom": 95}, "notes_on_the_results": {"notes": ["Through its 4 Br, Li shares edges with 3 Tl, and corners with 9 Tl. Through its 5 Br, each Tl shares edges with 1 Li and 4 Tl, and corners with 3 Li and 6 Tl (Tl–Br–Tl 60 to 163°).", "No moments survive from a start with parallel spins.", "The band gap is indirect, from the zone-boundary point k = (0.5, 0, 0.5) to a point near k = (0, 0, 0.33). The least direct gap lies at a point near k = (0, 0, 0.4). Here k is in the reciprocal axes of the conventional cell."], "on_the_method": {"known_error": "On compounds with a large volume per atom in our tests, it missed measured formation enthalpies by 0.06 eV per atom and volumes by 1.7% on average. Its competing phases and elements may have used any of our builds. Put on one zero, their energies agreed within 0.13 meV per atom in nine of ten, but about one magnetic run in fifty ended in another state."}}, "run_times": {"relaxation_and_ground_state": ["The learned potential PET-MAD, first guess at the structure, which DFT may not use (16 atoms): 15 s on 4 vCPUs (Intel Xeon).", "Our DFT code, r²SCAN+rVV10 single point, 2 runs (16 atoms): 15 s (12 k-points) and 28 s (16 k-points, spin-polarised) on 4 vCPUs (Intel Xeon).", "Our DFT code, r²SCAN+rVV10 relaxation, 2 runs (16 atoms): 6 s (72 k-points, 2 steps) and 14 s (16 k-points, 8 steps) on 16 vCPUs.", "Our DFT code, r²SCAN+rVV10 single point with band energies, 2 runs (16 atoms, 16 k-points): 17 s (bands at 28 k-points) and 19 s (bands at 59 k-points) on 16 vCPUs (Intel Xeon).", "Our DFT code, r²SCAN+rVV10 single point with band energies (16 atoms, 16 k-points, bands at 7 k-points): 23 s on 4 vCPUs (Intel Xeon).", "Our DFT code, r²SCAN+rVV10+SOC single point with band energies, 2 runs (16 atoms, 12 k-points): 10 s (with a search for the band edges over many further k-points) and 24 s (bands at 14 k-points) on 16 vCPUs.", "Together these used 29 vCPU-minutes."]}}